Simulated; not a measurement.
{"formula": "AgSbTeO6", "space_group": "P-31c", "property": "surface energy and band edges", "of": {"face": "(1 0 -1 2)", "termination": "2 O, with 2 O at 0.14 Å and SbTe at 0.57 Å beneath it as cut"}, "method": {"name": "r²SCAN on a slab, with HSE06 for the band edges that are marked so", "program": "dft", "known_error": "In our tests on ten faces, ionisation energies were on average 0.4 eV off in HSE06 and 0.8 in r²SCAN, and up to 1.1 and 1.7 too low (MgO), and seven faces' affinities 0.3 and 0.4 eV off on average, and up to 0.9 and 1.2; the surface energy is untested."}, "notes": ["The cut breaks 5.5 Ag–O (2.49 Å), 2.8 Sb–O (2.00 Å) and 2.8 Te–O (1.95 Å) bonds per nm², for the two new faces together.", "The slab is bare and stoichiometric. A learned potential (PET-OMat) chose its cut and starting positions, from which r²SCAN relaxed it, with its middle held. A reconstruction may have been missed.", "The values leave out spin–orbit coupling.", "The remaining notes are on the crystal's structure and ground state.", "r²SCAN puts Cu's and Ag's filled d levels too high, so such a compound's gap is typically 0.8 to 1.5 eV too narrow, and can close."], "structure": {"cell": {"a": 5.25, "c": 10.4}, "sites": [["Ag", "2b", 0, 0, 0], ["Sb", "2c", "1/3", "2/3", 0.25], ["Te", "2d", "2/3", "1/3", 0.25], ["O", "12i", 0.0082, 0.3812, 0.6455]], "relaxed_in": "r²SCAN", "starting_structure": "a calculated one from the Alexandria database", "slab": {"atoms": 90, "thickness_A": 17.1, "surface_cell": {"a": 5.25, "b": 13.81, "gamma": 90.0}}}, "values": {"surface_energy_J_per_m2": 0.86, "ionisation_energy_eV": 6.8, "electron_affinity_eV": 6.1, "ionisation_energy_hse06_eV": 7.71, "electron_affinity_hse06_eV": 5.81, "gap_at_face_eV": 0.7, "tensile_surface_stress_averaged_over_directions_N_per_m": 0.5, "outer_atoms_move_out_from_slab_middle_A": {"O": -0.08}}, "ground_state": {"method": "r²SCAN", "program": "dft", "energy_above_hull_meV_per_atom": 0, "magnetic_order": "none"}, "run_times": {"this_property": ["The learned potential PET-OMat, first guess at the structure, which DFT may not use (18 atoms): 9 s on 4 vCPUs (Intel Xeon).", "The learned potential PET-OMat, screening and relaxations of candidate slabs, 3 runs (at most 128 atoms): from 2.8 min (1 face) to 7.8 min (13 faces) on 16 vCPUs, summing to 14 min.", "r²SCAN relaxation in a fixed cell (36 atoms, 15 k-points, cell with vacuum, 5 steps): 4 s on one H100 GPU.", "r²SCAN relaxation in a fixed cell, 5 runs (cell with vacuum): from 45 s (72 atoms, 15 k-points, 5 steps) to 3.4 min (162 atoms, 6 k-points, 6 steps) on 16 vCPUs (Intel Xeon), summing to 9.1 min.", "r²SCAN single point (36 atoms, 24 k-points, cell with vacuum): 3 s on one H100 GPU.", "r²SCAN single point, 2 runs: 44 s (18 atoms, 180 k-points) and 67 s (36 atoms, 96 k-points) on 4 vCPUs (Intel Xeon).", "r²SCAN single point, 9 runs: from 20 s (36 atoms, 8 k-points, cell with vacuum) to 3.2 min (162 atoms, 8 k-points, cell with vacuum) on 16 vCPUs (Intel Xeon), summing to 11 min.", "r²SCAN single point with band energies, 3 runs (cell with vacuum): from 2.1 min (72 atoms, 24 k-points, bands at 22 k-points) to 5.4 min (162 atoms, 8 k-points, bands at 12 k-points) on 16 vCPUs (Intel Xeon), summing to 11 min.", "r²SCAN single point with band energies, 2 runs (18 atoms, 75 k-points, bands at 1 k-point): 9 s each on 4 vCPUs (Intel Xeon).", "HSE06 single point with band energies (18 atoms, 75 k-points, bands at 3 k-points): 39 s on 16 vCPUs (AMD EPYC).", "HSE06 single point, 3 runs (cell with vacuum): from 87 s (36 atoms, 8 k-points) to 6.3 min (108 atoms, 4 k-points) on 16 vCPUs (Intel Xeon), summing to 11 min.", "Together these used 15 vCPU-hours and 7 s of an H100.", "These runs were for 3 cuts of its faces together."]}}